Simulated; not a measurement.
{"material": "amorphous Mg₀.₉Zn₀.₁O₁ on 4H-SiC", "family": "amorphous insulators on GaN and silicon carbide", "design": {"channel": "4H-SiC", "host": "Mg", "guest": "Zn", "share": 0.1, "nitrogen": 0}, "what": "one cell of amorphous Mg₀.₉Zn₀.₁O₁", "formula": "Mg60Zn7O67", "method": "Quenched from the melt with the learned potential PET-MAD, which also gave the vibrations, and relaxed with its cell in r²SCAN (our DFT code). The gap with vibrations is from one snapshot, so its difference from the gap at rest is noisy. A gap is at Γ. It passes over one filled level for every 20 anions, and up to as many empty ones that are spread over fewer than ten atoms. The optical permittivity is from r²SCAN in VASP.", "check_against_measurements": {"summary": "Barriers for holes were compared with 18 photoemission values from three groups, mostly of simple oxides on GaN. A change of insulator within one group's values was 0.63 eV off, against 1.03 eV for predicting no change, but among the metal oxides alone it was hardly better than predicting no change. Barriers for electrons failed the same check (1.6 eV off, no better than no change), and oxynitrides, the interface's own dipole and the other properties are unchecked.", "properties": {"barrier for holes": {"bar": "missed, with an error in a change of 0.63 eV, where 0.5 was allowed and predicting no change gives 1.03", "least_change_taken_as_resolved": "0.65 eV"}}, "failed": {"barrier for electrons": "an error in a change of 1.63 eV, against a bar of 0.50 and 1.60 for predicting no change"}}, "known_limit": "Against 12 measured cases on GaN and SiC, ten of this method's conduction edges were within about 0.8 eV, as often high as low. MgO's was about 3 eV too low, and that of an oxide of Al and Ti 1.5 eV too high. So a change in the barrier for electrons between insulators was no better than predicting none.", "caveats": ["By our own rule, a cell is partly crystallised if its cations' strongest Bragg peak is over half a perfect crystal's. Glassy ones have 0.15 to 0.4 of it, and some lie between.", "The hybrid's gaps of these glasses can miss those of real films by about 2 eV either way. Silica's is 9.9 eV against a measured 8.9 (Afanas'ev and Stesmans, 2000), and MgO's barriers on GaN are 2.3 eV for holes and 0.1 for electrons, against a measured 1.2 and 2.8 (Supardan and colleagues, 2019)."], "quench_ps": 14.4, "partly_crystallised": false, "density_g_cm3": 3.159, "optical_permittivity_zz": 3.026, "gap_ev": {"r2scan": 2.935, "hse06": 3.939, "dielectric_dependent_pbe0": 5.429, "dielectric_dependent_pbe0_with_vibrations": 5.202}, "cations": {"Mg": {"anions_around": 4.533, "median_bond_angstrom": 2.019}, "Zn": {"anions_around": 3.571, "median_bond_angstrom": 1.941}}, "largest_force_left_ev_angstrom": 0.017, "structure_from_learned_potential": {"lattice_angstrom": [[11.62, 0.0, 0.0], [0.0, 11.62, 0.0], [0.0, 0.0, 11.62]], "sites_fractional": [["Mg", 0.7736, 0.8442, 0.3902], ["O", 0.5293, 0.1629, 0.6323], ["O", 0.7039, 0.674, 0.1675], ["Mg", 0.0508, 0.0601, 0.9869], ["O", 0.8153, 0.4408, 0.102], ["O", 0.1181, 0.01, 0.3052], ["O", 0.1013, 0.5286, 0.1711], ["O", 0.9837, 0.52, 0.8101], ["Mg", 0.6823, 0.7829, 0.8385], ["Mg", 0.1194, 0.0597, 0.4732], ["O", 0.1954, 0.1372, 0.9428], ["O", 0.0699, 0.784, 0.2443], ["O", 0.29, 0.4393, 0.0392], ["O", 0.6741, 0.4399, 0.3268], ["Mg", 0.6977, 0.8404, 0.1529], ["O", 0.7538, 0.9697, 0.5052], ["O", 0.8579, 0.7919, 0.773], ["Mg", 0.5754, 0.9498, 0.9928], ["Mg", 0.6465, 0.1648, 0.2247], ["O", 0.7946, 0.2394, 0.2528], ["O", 0.7351, 0.2508, 0.5303], ["O", 0.6571, 0.7949, 0.6697], ["Mg", 0.3882, 0.7856, 0.8704], ["Mg", 0.2311, 0.5901, 0.0849], ["Mg", 0.1082, 0.6386, 0.7723], ["Mg", 0.9025, 0.834, 0.9332], ["Mg", 0.1949, 0.3824, 0.6673], ["Mg", 0.5292, 0.9633, 0.2354], ["O", 0.3116, 0.0483, 0.7482], ["Mg", 0.3328, 0.6038, 0.3187], ["Mg", 0.8023, 0.0358, 0.0707], ["O", 0.8457, 0.2751, 0.7529], ["Mg", 0.773, 0.9251, 0.673], ["O", 0.5241, 0.8853, 0.8396], ["Mg", 0.8756, 0.2795, 0.0693], ["O", 0.0305, 0.8968, 0.0276], ["Mg", 0.8109, 0.1424, 0.8522], ["Zn", 0.3162, 0.0245, 0.9201], ["O", 0.5046, 0.6147, 0.3257], ["Mg", 0.917, 0.7265, 0.18], ["Mg", 0.3266, 0.8117, 0.5264], ["O", 0.8466, 0.875, 0.2333], ["Mg", 0.5029, 0.7624, 0.3954], ["Mg", 0.9497, 0.4571, 0.2117], ["Mg", 0.6821, 0.2136, 0.6914], ["Mg", 0.9562, 0.1756, 0.275], ["Mg", 0.5231, 0.6631, 0.1637], ["O", 0.3718, 0.024, 0.2015], ["O", 0.6134, 0.8687, 0.3426], ["O", 0.1597, 0.6289, 0.9392], ["Zn", 0.2192, 0.1148, 0.2375], ["Mg", 0.0078, 0.9348, 0.1935], ["Mg", 0.5946, 0.2374, 0.9582], ["O", 0.7482, 0.6844, 0.4557], ["O", 0.3512, 0.8475, 0.3515], ["O", 0.649, 0.0226, 0.1399], ["O", 0.9444, 0.0534, 0.8644], ["Mg", 0.1484, 0.5772, 0.5433], ["O", 0.2946, 0.8708, 0.982], ["O", 0.0372, 0.3249, 0.2763], ["Zn", 0.8551, 0.095, 0.5114], ["Mg", 0.2724, 0.5047, 0.8774], ["Mg", 0.3933, 0.6192, 0.6825], ["O", 0.9043, 0.4228, 0.4789], ["Zn", 0.9944, 0.109, 0.7177], ["O", 0.0824, 0.2403, 0.6915], ["O", 0.9541, 0.1003, 0.1249], ["Mg", 0.0046, 0.3466, 0.8215], ["O", 0.3235, 0.278, 0.6541], ["Mg", 0.4762, 0.3476, 0.665], ["Mg", 0.2281, 0.2012, 0.7816], ["Mg", 0.4995, 0.8407, 0.6634], ["O", 0.4752, 0.3502, 0.4861], ["Mg", 0.6377, 0.6427, 0.59], ["Mg", 0.734, 0.5978, 0.3122], ["O", 0.5428, 0.5042, 0.0938], ["O", 0.5954, 0.3203, 0.8066], ["Mg", 0.3486, 0.8458, 0.1478], ["O", 0.5479, 0.1037, 0.3582], ["O", 0.2777, 0.1452, 0.4466], ["O", 0.4678, 0.7093, 0.5467], ["O", 0.5197, 0.8342, 0.1149], ["O", 0.3317, 0.4314, 0.299], ["O", 0.913, 0.5979, 0.3026], ["O", 0.4794, 0.1005, 0.9496], ["O", 0.3422, 0.6765, 0.1653], ["Mg", 0.4099, 0.1567, 0.1025], ["O", 0.1805, 0.9066, 0.5338], ["Mg", 0.524, 0.0561, 0.7793], ["Mg", 0.3107, 0.3244, 0.4538], ["Mg", 0.1862, 0.3843, 0.2207], ["Mg", 0.7663, 0.5917, 0.0331], ["O", 0.2042, 0.6659, 0.4144], ["Mg", 0.0812, 0.6324, 0.3021], ["O", 0.6975, 0.0592, 0.761], ["O", 0.5249, 0.5142, 0.6702], ["O", 0.1943, 0.3623, 0.8378], ["Mg", 0.3672, 0.1193, 0.601], ["Mg", 0.8337, 0.3782, 0.6221], ["O", 0.7522, 0.1885, 0.9981], ["Mg", 0.0136, 0.5353, 0.9799], ["O", 0.108, 0.8131, 0.7848], ["O", 0.341, 0.7909, 0.7053], ["O", 0.913, 0.6725, 0.0181], ["Mg", 0.1736, 0.8424, 0.3627], ["O", 0.4006, 0.6178, 0.8634], ["O", 0.764, 0.5284, 0.6565], ["O", 0.0018, 0.6602, 0.604], ["Mg", 0.6524, 0.4792, 0.7726], ["Mg", 0.9942, 0.8288, 0.6636], ["Zn", 0.5217, 0.4688, 0.3926], ["O", 0.9468, 0.986, 0.6206], ["Mg", 0.2225, 0.9078, 0.7047], ["O", 0.1693, 0.4125, 0.5013], ["O", 0.2322, 0.5539, 0.6909], ["Mg", 0.1856, 0.3025, 0.9974], ["O", 0.0151, 0.3474, 0.9963], ["Zn", 0.5228, 0.5647, 0.9466], ["Mg", 0.0382, 0.3275, 0.4489], ["Mg", 0.8735, 0.6236, 0.7377], ["Mg", 0.7865, 0.3358, 0.3916], ["Mg", 0.5956, 0.9842, 0.4705], ["Mg", 0.1423, 0.8015, 0.9515], ["O", 0.9838, 0.1652, 0.4436], ["Mg", 0.663, 0.4007, 0.1633], ["Zn", 0.8869, 0.5929, 0.4911], ["Mg", 0.413, 0.4014, 0.1465], ["O", 0.5397, 0.2713, 0.1288], ["O", 0.4443, 0.9571, 0.5423], ["O", 0.266, 0.2431, 0.1522], ["O", 0.7425, 0.8831, 0.9833], ["Mg", 0.5733, 0.2202, 0.4779], ["O", 0.6751, 0.6091, 0.8883], ["Mg", 0.3735, 0.0182, 0.3861]]}, "structure_after_r2scan": {"lattice_angstrom": [[11.665, -0.004, 0.014], [-0.004, 11.349, 0.171], [0.014, 0.171, 11.869]], "sites_fractional": [["Mg", 0.778, 0.8453, 0.383], ["O", 0.5286, 0.1701, 0.6426], ["O", 0.6998, 0.6686, 0.1689], ["Mg", 0.048, 0.0631, 0.988], ["O", 0.8137, 0.4319, 0.1023], ["O", 0.1137, 0.0185, 0.3066], ["O", 0.1072, 0.5266, 0.1596], ["O", 0.9817, 0.5185, 0.8109], ["Mg", 0.6793, 0.7946, 0.8414], ["Mg", 0.1248, 0.0667, 0.4691], ["O", 0.1938, 0.1355, 0.9414], ["O", 0.0787, 0.7914, 0.2394], ["O", 0.3049, 0.4382, 0.0246], ["O", 0.6809, 0.4415, 0.3284], ["Mg", 0.6927, 0.8376, 0.1556], ["O", 0.753, 0.9678, 0.4977], ["O", 0.8511, 0.7957, 0.7777], ["Mg", 0.5737, 0.9514, 0.9968], ["Mg", 0.6387, 0.1595, 0.2353], ["O", 0.7886, 0.2237, 0.2709], ["O", 0.7372, 0.2491, 0.5383], ["O", 0.6544, 0.7964, 0.6736], ["Mg", 0.3846, 0.7824, 0.8655], ["Mg", 0.2381, 0.585, 0.0737], ["Mg", 0.103, 0.6379, 0.7624], ["Mg", 0.9009, 0.8656, 0.9201], ["Mg", 0.1933, 0.3843, 0.6642], ["Mg", 0.5168, 0.951, 0.2367], ["O", 0.3108, 0.0465, 0.7501], ["Mg", 0.3267, 0.5939, 0.3115], ["Mg", 0.7987, 0.0337, 0.094], ["O", 0.8492, 0.2614, 0.7558], ["Mg", 0.7688, 0.9262, 0.6675], ["O", 0.5216, 0.8849, 0.8446], ["Mg", 0.8796, 0.2745, 0.0641], ["O", 0.0266, 0.893, 0.0323], ["Mg", 0.8043, 0.1272, 0.861], ["Zn", 0.315, 0.0231, 0.9179], ["O", 0.4935, 0.608, 0.3244], ["Mg", 0.9311, 0.7381, 0.1569], ["Mg", 0.3359, 0.8266, 0.5289], ["O", 0.8463, 0.8831, 0.2231], ["Mg", 0.4987, 0.7537, 0.3929], ["Mg", 0.951, 0.4602, 0.1987], ["Mg", 0.6836, 0.2118, 0.6979], ["Mg", 0.9555, 0.1741, 0.2808], ["Mg", 0.5224, 0.658, 0.1659], ["O", 0.3652, 0.0198, 0.1924], ["O", 0.6149, 0.8589, 0.3387], ["O", 0.1649, 0.6268, 0.9297], ["Zn", 0.2191, 0.1083, 0.2258], ["Mg", 0.0115, 0.9422, 0.1944], ["Mg", 0.5983, 0.2394, 0.9652], ["O", 0.7556, 0.6827, 0.4564], ["O", 0.3597, 0.8575, 0.358], ["O", 0.6389, 0.0204, 0.1466], ["O", 0.9424, 0.0415, 0.8681], ["Mg", 0.1512, 0.585, 0.5377], ["O", 0.29, 0.8645, 0.9751], ["O", 0.0309, 0.3293, 0.2788], ["Zn", 0.8534, 0.0981, 0.5135], ["Mg", 0.2778, 0.5055, 0.8666], ["Mg", 0.3972, 0.62, 0.6765], ["O", 0.9028, 0.4285, 0.4857], ["Zn", 0.9793, 0.116, 0.7195], ["O", 0.0804, 0.2418, 0.6953], ["O", 0.9555, 0.1073, 0.1264], ["Mg", 0.0108, 0.345, 0.8241], ["O", 0.3223, 0.2805, 0.6574], ["Mg", 0.4758, 0.3455, 0.6612], ["Mg", 0.2257, 0.2003, 0.7812], ["Mg", 0.4998, 0.8467, 0.6682], ["O", 0.4748, 0.3457, 0.4846], ["Mg", 0.6405, 0.6485, 0.5897], ["Mg", 0.7543, 0.5988, 0.3125], ["O", 0.5453, 0.5029, 0.0935], ["O", 0.6, 0.3193, 0.8131], ["Mg", 0.3442, 0.8422, 0.1334], ["O", 0.5405, 0.1007, 0.364], ["O", 0.2783, 0.1513, 0.4509], ["O", 0.4734, 0.7168, 0.5474], ["O", 0.5153, 0.8302, 0.1139], ["O", 0.3239, 0.4216, 0.2933], ["O", 0.9176, 0.604, 0.2762], ["O", 0.4783, 0.1028, 0.9507], ["O", 0.3396, 0.6723, 0.1621], ["Mg", 0.41, 0.1558, 0.098], ["O", 0.1846, 0.9114, 0.5316], ["Mg", 0.5209, 0.0605, 0.7852], ["Mg", 0.3099, 0.3286, 0.4493], ["Mg", 0.1809, 0.3766, 0.2189], ["Mg", 0.7664, 0.5907, 0.0385], ["O", 0.2036, 0.6636, 0.4021], ["Mg", 0.0818, 0.6323, 0.2909], ["O", 0.6938, 0.0516, 0.7648], ["O", 0.5302, 0.5127, 0.661], ["O", 0.1924, 0.3641, 0.835], ["Mg", 0.3676, 0.1223, 0.6048], ["Mg", 0.84, 0.3756, 0.6292], ["O", 0.7534, 0.1827, 0.0025], ["Mg", 0.0209, 0.5332, 0.9746], ["O", 0.102, 0.8175, 0.7842], ["O", 0.3417, 0.7931, 0.7035], ["O", 0.9137, 0.6667, 0.0062], ["Mg", 0.1799, 0.842, 0.3618], ["O", 0.413, 0.6133, 0.8533], ["O", 0.7721, 0.5325, 0.6667], ["O", 0.0145, 0.669, 0.6025], ["Mg", 0.6484, 0.4799, 0.7709], ["Mg", 0.9848, 0.8283, 0.6687], ["Zn", 0.5328, 0.4676, 0.3981], ["O", 0.9335, 0.9889, 0.6279], ["Mg", 0.2184, 0.9076, 0.7015], ["O", 0.1693, 0.4159, 0.5006], ["O", 0.2344, 0.5573, 0.6855], ["Mg", 0.1911, 0.3038, 0.9931], ["O", 0.0193, 0.3453, 0.996], ["Zn", 0.5262, 0.5599, 0.9477], ["Mg", 0.0365, 0.3356, 0.4475], ["Mg", 0.8484, 0.6201, 0.7906], ["Mg", 0.7905, 0.3338, 0.3976], ["Mg", 0.5948, 0.9697, 0.4643], ["Mg", 0.1353, 0.7996, 0.9466], ["O", 0.9852, 0.1682, 0.4474], ["Mg", 0.6637, 0.4002, 0.1698], ["Zn", 0.8817, 0.597, 0.5313], ["Mg", 0.4119, 0.3981, 0.1458], ["O", 0.5396, 0.2685, 0.1325], ["O", 0.4472, 0.967, 0.5475], ["O", 0.2646, 0.2432, 0.1442], ["O", 0.7403, 0.8892, 0.9869], ["Mg", 0.5763, 0.2138, 0.4862], ["O", 0.6856, 0.6063, 0.8866], ["Mg", 0.3779, 0.0316, 0.3902]]}, "run_times": ["r²SCAN and HSE06 on the channel's crystal in our DFT code (8 atoms): 8 s on 16 vCPUs (Intel Xeon).", "melt, quench and vibrations of the glass with PET-MAD, 6 runs (134 atoms): 2,278 to 2,480 s each on 4 vCPUs (AMD EPYC).", "r²SCAN relaxation of the glass in our DFT code, 6 runs (134 atoms): 249 to 712 s each on 16 vCPUs (Intel Xeon).", "levels of the glass in our DFT code, once with HSE06 and twice with dielectric-dependent PBE0, 6 runs (134 atoms): 522 to 969 s each on 16 vCPUs (Intel Xeon).", "melt and quench of the insulator on the channel with PET-MAD, 10 runs (304 atoms): 1,265 to 2,279 s each on 16 vCPUs (AMD EPYC).", "r²SCAN relaxation of the stack in our DFT code, 10 runs (400 atoms): 191 to 521 s each on 16 vCPUs (Intel Xeon)."]}